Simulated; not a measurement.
{"formula": "MgNi4O8", "space_group": "R-3m", "property": "dielectric response", "method": {"name": "r²SCAN+U (U = 2.4 eV on Ni) finite displacements for the vibrations and the Born charges, by forces and Berry phases, and HSE06 perturbation theory for the electronic permittivity, at 0 K, in its magnetic order", "program": "dft", "known_error": "In our tests of this method on magnetic insulators in which HSE06 gave a value, most of them with a U, the electronic permittivity was typically 5% from the measured one (12 crystals, whose mean errors reached 10%), and the static one typically 7% (15, many measured at room temperature, whose mean errors reached 21%)."}, "notes": ["Perturbation theory here doesn't take r²SCAN with spin, so the electronic permittivity is HSE06's, on the same structure.", "The indices and the reflectance, at normal incidence, hold well below the gap and above the vibrations, and the polarisability is by Clausius and Mossotti's relation. A single permittivity is a mean over directions, and the single index and the reflectance follow from the mean electronic permittivity. The principal indices are listed lowest first, and the birefringence is their spread.", "Tensors have x along a and y in the plane of a and b, and a Born tensor is that of the atom at its site's listed position, with a row for each direction of the field. An element's sites are numbered in the structure's order.", "The listed frequencies are harmonic, at Γ and transverse, with each degenerate set given once. Stability away from Γ wasn't calculated.", "The remaining notes are on the crystal's structure and ground state.", "In our tests on oxides of divalent Mn or Ni, the gap in r²SCAN with a U was mostly too narrow, by up to 1.8 eV.", "r²SCAN+U can choose the wrong magnetic order, or give one to a crystal that really has none."], "caution": "Some of these results are doubtful; see the notes after them.", "structure": {"cell": {"a": 5.657, "c": 14.46}, "sites": [["Mg", "3a", 0, 0, 0], ["Ni", "3b", 0, 0, 0.5], ["Ni", "9e", 0.5, 0, 0], ["O", "6c", 0, 0, 0.2679], ["O", "18h", 0.1535, 0.8465, 0.5972]], "relaxed_in": "r²SCAN+U (U = 2.4 eV on Ni)", "starting_structure": "a calculated one from the Materials Project"}, "values": {"static_permittivity": 10.1, "electronic_permittivity": 6.67, "ionic_permittivity": 3.41, "refractive_index": 2.58, "principal_refractive_indices": [1.971, 2.839, 2.839], "birefringence": 0.868, "reflectance_below_the_gap": 0.195, "electronic_polarisability_Å3_per_formula_unit": 20.9, "static_permittivity_tensor": [[12.5, 0, 0], [0, 12.5, 0], [0, 0, 5.3]], "electronic_permittivity_tensor": [[8.06, 0, 0], [0, 8.06, 0], [0, 0, 3.88]], "born_charges_e": [{"site": "Mg", "mean": 1.87, "tensor": [[2.44, 0, 0], [0, 2.44, 0], [0, 0, 0.73]]}, {"site": "Ni1", "mean": 2.03, "tensor": [[1.27, 0, 0], [0, 1.27, 0], [0, 0, 3.55]]}, {"site": "Ni2", "mean": 2.8, "tensor": [[2.31, 0, 0], [0, 5.4, -0.91], [0, -0.38, 0.69]]}, {"site": "O1", "mean": -1.67, "tensor": [[-2.41, 0, 0], [0, -2.41, 0], [0, 0, -0.19]]}, {"site": "O2", "mean": -1.5, "tensor": [[-1.28, -0.81, -0.09], [-0.81, -2.21, 0.05], [0.02, -0.01, -1.0]]}], "infrared_active_frequencies_cm-1": [186, 224, 290, 290, 320, 433, 456, 529, 559, 589, 602, 614, 639, 661], "permittivity_that_each_adds": [0.14, 0.06, 0.0, 0.26, 0.01, 0.26, 0.03, 0.92, 1.36, 0.15, 0.06, 0.01, 0.09, 0.05], "other_optical_frequencies_cm-1": [263, 432, 454, 470, 500, 514, 550, 585, 596, 633], "highest_polar_longitudinal_frequency_cm-1": 684}, "ground_state": {"method": "r²SCAN+U", "program": "dft", "energy_above_hull_meV_per_atom": 57, "magnetic_order": "antiferromagnetic"}, "notes_on_the_results": {"notes": ["Of the 3.41 that the ions add to the mean permittivity, 1.36 comes from the vibration at 559 cm⁻¹ (kinetic energy 72% O and 28% Ni) and 0.92 from that at 529 cm⁻¹ (79% O and 21% Ni). The lowest vibration that adds 0.1 or more is at 186 cm⁻¹ (88% Ni and 11% O), and adds 0.14. The polar vibrations' mean frequency, weighted by what each adds and taken over inverse squares, is 428 cm⁻¹.", "The lowest optical vibration's kinetic energy is 88% Ni and 11% O, and the highest one's 64% O and 36% Ni.", "Where the gap without exact exchange is narrow or closed, as it is here, HSE06's electronic permittivity can be far off.", "The structure's symmetry forbids piezoelectricity.", "A comparison in PBEsol, with a U of 6.2 eV on Ni, on the crystal relaxed again, gave no result. One of its runs stopped before its end. That relaxation, and any run in PBEsol with phonons or Berry phases, count in this record's times, but not in its values."]}, "run_times": {"this_property": ["r²SCAN+U finite-difference Γ-point phonons with their ground state (26 atoms, 108 k-points, spin-polarised): 33 min on 16 vCPUs (AMD EPYC).", "r²SCAN+U single point with Berry-phase polarisation, 8 runs (26 atoms, 7×7×7 k-mesh, spin-polarised): 3.0 to 7.8 min each on 16 vCPUs (AMD EPYC), summing to 52 min.", "r²SCAN+U single point with Berry-phase polarisation, 3 runs (26 atoms, 7×7×7 k-mesh, spin-polarised): 6.5 to 7.5 min each on 32 vCPUs (AMD EPYC), summing to 21 min.", "HSE06 single point (26 atoms, 32 k-points, spin-polarised): 62 s on 16 vCPUs (AMD EPYC).", "HSE06 DFPT permittivity and Born charges with their ground state (26 atoms, 32 k-points, spin-polarised): 26 min on 32 vCPUs (AMD EPYC).", "PBEsol+U single point (26 atoms, 32 k-points, spin-polarised): 26 s on 4 vCPUs (AMD EPYC).", "PBEsol+U single point (26 atoms, 196 k-points, spin-polarised): 23 s on 16 vCPUs (AMD EPYC).", "PBEsol+U relaxation (26 atoms, 32 k-points, spin-polarised, 5 steps): 11 s on 16 vCPUs (AMD EPYC).", "PBEsol+U single point with band energies, 2 runs (26 atoms, 196 k-points, spin-polarised): 23 s (bands at 26 k-points) and 26 s (bands at 47 k-points) on 16 vCPUs (AMD EPYC).", "PBEsol+U DFPT Γ-point phonons, permittivity and Born charges with their ground state, unfinished (26 atoms, 108 k-points, spin-polarised): 75 min on 16 vCPUs (AMD EPYC).", "Together these used 68 vCPU-hours."]}}